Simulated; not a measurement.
{"formula": "Ba5PbP2", "space_group": "I4/mcm", "property": "Bader charges", "method": {"name": "r²SCAN+rVV10, with Bader's analysis of the density", "program": "our DFT code", "known_error": "In our tests on over 100 crystals, our DFT code's and VASP's mean charges of an element differed by 0.01 e in the median, and by about 0.3 e at most, in perchlorates, where our DFT code's match a calculation with all the electrons."}, "notes": ["A Bader charge is not an oxidation state: in a salt it's usually smaller, and in an alloy it also counts how the atoms share the space.", "Our own script averages the atoms' charges, and gives any maximum of the density on a bond between two like atoms of a non-metal or metalloid to those atoms.", "The values leave out spin–orbit coupling.", "The remaining notes are on the crystal's structure and ground state.", "Without spin–orbit coupling, the gap in r²SCAN+rVV10 of a compound of Pb, Bi or Po can be far wider than the real one, as it is in PbTe and Bi₂Te₃."], "structure": {"cell": {"a": 8.79, "c": 15.829}, "sites": [["Ba", "4c", 0, 0, 0], ["Ba", "16l", 0.1567, 0.6567, 0.1294], ["Pb", "4a", 0, 0, 0.25], ["P", "8h", 0.3445, 0.8445, 0]], "relaxed_in": "r²SCAN+rVV10", "starting_structure": "a guess, made by putting other elements into another crystal's structure, and relaxing or resizing it with learned potentials"}, "values": {"mean_charges_e": {"Ba": 1.17, "Pb": -2.17, "P": -1.85}, "mean_basin_volumes_Å3": {"Ba": 32.5, "Pb": 67.7, "P": 37.9}}, "ground_state": {"method": "r²SCAN+rVV10", "program": "our DFT code", "energy_above_hull_meV_per_atom": 0, "magnetic_order": "none"}, "notes_on_the_results": {"notes": ["The remaining notes are on the crystal's structure and ground state.", "Spin–orbit coupling takes the ground state's density of states at the Fermi level from 0.00 to 0.03 per eV per atom."]}, "run_times": {"this_property": ["Our DFT code, r²SCAN+rVV10 single point with Bader charges (16 atoms, 75 k-points): 66 s on 4 vCPUs (Intel Xeon)."]}}